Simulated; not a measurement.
{"formula": "YTiIrO6", "space_group": "C2/c", "property": "orbital make-up of the electronic states", "method": {"name": "r²SCAN, with Löwdin's projections of the states", "program": "our DFT code", "known_error": "In our tests on 61 crystals, our DFT code and VASP agreed within 0.05 eV on a centre and 1 point on a share nine times in ten, but another choice of orbitals often changes a share by 10 to 60% of itself, and typically moves a centre by 0.1 eV, or by 0.3 for an early metal's d and 0.7 for a metal's p."}, "notes": ["Our DFT code projects the states on free atoms' orbitals, made orthogonal by Löwdin's method, and our own script averages over energy, so counts and shares are approximate.", "A shell's centre is the mean energy of the middle 80% of its filled states, over all its element's atoms, and its marks are the means around their 10% and 90% points. Its count includes its share of the bonds, so a formally empty shell has one too.", "What a shell has below the lowest energy that is counted, as in the 2s bands of N, O and F, is left out, so its count can be short.", "Energies are from the valence-band top, and states are counted down to −12 eV. A shell may have gaps between its marks, so its centre is a mean and needn't be a level. Weight in a distant band can pull a mark far out, and the centre too.", "The shares of the highest filled and the lowest empty state are means over any states that are degenerate with them. Those within 0.3 eV can differ, since a flatter band nearby can outweigh that state.", "The rest of the states lies in shells that aren't named, such as most elements' outer s, or in no orbital, as between the atoms. Most metals' empty p shells aren't projected on, so their neighbours' counts and shares take in part of that weight.", "The d shell of Y is wide enough to take in part of the neighbours' states, so its weight in the filled states can be too high.", "These states are calculated without spin–orbit coupling, which would split Ir 5d.", "The remaining notes are on the crystal's structure and ground state.", "The magnetic orders were compared without spin–orbit coupling, which is strong on Ir, and can change which is lowest.", "r²SCAN can choose the wrong magnetic order, or give one to a crystal that really has none."], "caution": "The crystal's structure or ground state is in some doubt; see the notes after the results.", "values": {"filled_shells": {"Y 4d": {"electrons_per_atom": 1.0, "centre_eV": -4.15, "lower_mark_eV": -6.5, "upper_mark_eV": -1.5}, "Ti 3d": {"electrons_per_atom": 1.9, "centre_eV": -4.32, "lower_mark_eV": -6.4, "upper_mark_eV": -1.8}, "Ir 5d": {"electrons_per_atom": 6.3, "centre_eV": -4.47, "lower_mark_eV": -6.8, "upper_mark_eV": -0.3}, "O 2p": {"electrons_per_atom": 4.9, "centre_eV": -3.67, "lower_mark_eV": -6.3, "upper_mark_eV": -1.6}}, "shares_within_0.3_eV_of_the_valence_band_top_percent": {"Ir 5d": 50, "O 2p": 42, "Ti 3d": 5, "Y 4d": 2, "the rest": 2}, "shares_within_0.3_eV_of_the_conduction_band_bottom_percent": {"Ir 5d": 55, "O 2p": 38, "Ti 3d": 3, "Y 4d": 2, "the rest": 2}, "shares_of_the_highest_filled_state_percent": {"O 2p": 48, "Ir 5d": 45, "Ti 3d": 3, "Y 4d": 2, "the rest": 2}, "shares_of_the_lowest_empty_state_percent": {"Ir 5d": 55, "O 2p": 32, "Ti 3d": 8, "Y 4d": 2, "the rest": 2}}, "structure": {"cell": {"a": 5.071, "b": 8.853, "c": 9.848, "beta": 91.01}, "sites": [["Y", "4a", 0, 0, 0], ["Ti", "4e", 0, 0.3454, 0.25], ["Ir", "4e", 0, 0.6651, 0.25], ["O", "8f", 0.1398, 0.4994, 0.1351], ["O", "8f", 0.1779, 0.1758, 0.6425], ["O", "8f", 0.1813, 0.1772, 0.1437]], "relaxed_in": "r²SCAN", "starting_structure": "a calculated one from the Alexandria database"}, "ground_state": {"method": "r²SCAN", "program": "our DFT code", "energy_above_hull_meV_per_atom": 64, "magnetic_order": "antiferromagnetic"}, "notes_on_the_results": {"notes": ["The remaining notes are on the crystal's structure and ground state.", "The crystal's relaxation began in space group P-31c with 18 atoms in the primitive cell, and didn't keep that symmetry.", "Without a U, the gap in r²SCAN of a compound with moments on an open d shell can be several times too narrow.", "By the formula's charges, its Ir has four 5d electrons, and in an octahedron spin–orbit coupling usually leaves such an ion with no moment (J = 0). So the real crystal may well have no moments on Ir, and no order of them. In our tests K₂OsBr₆ and Ba₂YIrO₆ kept their moments even with the coupling, though both are really non-magnetic (Warzanowski et al., doi:10.1103/PhysRevB.108.125120, 2023; and Hammerath et al., arXiv:1707.06027, 2017)."]}, "run_times": {"this_property": ["Our DFT code, r²SCAN single point with density of states (36 atoms, 72 k-points, 462-point k-mesh for the density of states, spin-polarised): 12 min on 16 vCPUs (Intel Xeon)."]}}